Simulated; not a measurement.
{"material": "amorphous Bi₄₃Pb₃₇Ba₂₀ oxide", "nominal_atomic_percent": {"Ba": 9.03, "Bi": 19.41, "O": 54.85, "Pb": 16.7}, "how_its_cells_were_made": "The learned potential PET-MAD-S 1.6 cooled 6 melts of about 101 atoms (starting temperature 4100 to 4500 K) at 91 to 98 K/ps, with its pressure corrected to DFT's, to 45% of their starting temperature, and then to 300 K in a few ps. VASP, in r²SCAN+rVV10 without spin, then relaxed each glass's atoms and volume at 0 K. Springs kept the hot anions from pairing. So fast a quench leaves more disorder than a real glass has, and the composition may really crystallise or unmix.", "cell": "Number 3 of 5. One cell's values scatter about the glass's.", "atoms_in_the_cell": {"Ba": 9, "Bi": 20, "O": 56, "Pb": 17}, "structure": {"method": "A learned potential's quench, last relaxed in r²SCAN+rVV10 by our DFT code.", "cubic_cell_side_angstrom": 12.954, "positions_angstrom": {"Ba": [[7.54, 9.95, 0.24], [12.88, 8.22, 4.52], [3.04, 5.65, 3.98], [10.27, 12.53, 9.0], [9.39, 2.68, 5.57], [6.63, 2.81, 9.1], [2.77, 2.5, 9.95], [12.81, 2.05, 3.27], [5.88, 3.53, 0.53]], "Bi": [[3.67, 5.89, 10.65], [10.88, 3.51, 9.66], [1.4, 12.14, 10.49], [7.2, 0.21, 6.72], [12.76, 4.42, 5.97], [3.89, 8.31, 6.39], [5.17, 12.49, 2.66], [11.23, 11.41, 12.42], [5.97, 2.86, 4.41], [10.11, 8.96, 10.39], [9.28, 9.95, 3.77], [8.74, 0.47, 2.51], [0.4, 4.89, 12.53], [12.09, 11.79, 4.81], [2.8, 2.06, 5.42], [10.05, 5.77, 3.96], [11.01, 8.21, 1.06], [4.66, 0.29, 12.02], [0.2, 1.01, 7.3], [6.64, 6.34, 3.67]], "O": [[0.58, 10.47, 5.74], [8.96, 3.32, 10.48], [0.56, 1.09, 10.34], [3.52, 12.9, 9.97], [12.18, 11.42, 10.59], [2.17, 4.46, 11.58], [5.32, 2.12, 11.31], [0.96, 10.55, 3.03], [2.74, 1.05, 12.42], [9.65, 12.07, 3.89], [10.66, 4.84, 6.53], [12.02, 2.47, 5.84], [11.08, 5.55, 9.57], [2.58, 8.42, 4.75], [9.57, 5.41, 1.9], [4.93, 10.51, 8.55], [0.66, 3.41, 0.96], [8.01, 11.44, 8.03], [6.41, 2.31, 6.38], [10.37, 7.75, 3.54], [10.97, 9.97, 4.99], [2.3, 8.76, 8.01], [8.05, 8.97, 9.58], [5.12, 1.07, 1.21], [8.7, 1.28, 7.64], [10.02, 9.94, 1.77], [2.18, 2.32, 7.37], [10.2, 2.15, 2.98], [4.24, 3.91, 5.46], [6.98, 11.71, 2.04], [6.0, 0.33, 8.49], [10.44, 9.91, 8.51], [6.87, 7.5, 1.41], [11.79, 9.36, 12.45], [9.49, 10.76, 11.38], [3.92, 11.24, 1.57], [9.36, 7.89, 12.76], [12.16, 5.26, 4.07], [5.21, 6.82, 5.17], [4.86, 7.5, 9.11], [3.07, 6.35, 6.73], [12.18, 3.52, 11.4], [12.66, 7.17, 6.93], [7.6, 1.26, 4.02], [8.29, 2.6, 0.55], [11.69, 12.33, 6.8], [1.32, 12.03, 8.38], [10.57, 0.86, 11.54], [7.33, 4.45, 4.58], [5.12, 5.7, 12.16], [1.81, 0.61, 2.33], [5.25, 5.27, 2.6], [1.54, 3.51, 4.57], [5.83, 8.57, 11.73], [4.42, 4.47, 9.39], [1.11, 0.51, 5.49]], "Pb": [[5.07, 5.24, 7.02], [4.85, 7.53, 0.51], [3.73, 9.25, 9.87], [2.79, 2.24, 1.33], [6.75, 7.22, 10.23], [10.6, 6.65, 7.72], [1.4, 6.73, 8.24], [0.12, 10.11, 7.89], [6.63, 11.35, 9.73], [3.89, 12.41, 7.87], [8.17, 6.13, 0.23], [12.6, 1.47, 12.31], [2.45, 10.76, 4.54], [10.25, 3.38, 1.11], [8.61, 9.45, 7.4], [8.48, 1.43, 11.67], [1.75, 11.62, 1.24]]}}, "density": {"method": "The volume that VASP's r²SCAN+rVV10 gave after the learned potential's quench.", "known_error": "It was 4% from the measured density (root mean square) in 45 oxide glasses and dense films.", "g_per_cm3": 7.51}, "thermal_conductivity": {"method": "Calculated by the harmonic theory of Allen and Feldman, in r²SCAN+rVV10 without spin, by our plane-wave PAW DFT code. That relaxed the cell's atoms again at its volume, to 0.003 eV/Å, and found its force constants by perturbation theory, at 500 eV and Γ. They were interpolated to 4×4×4 wavevectors, with the long-ranged forces of the Born charges. A mode's diffusivity sums its couplings to the others by the heat flux, and we gave that sum's delta function a Gaussian's standard deviation of 0.58 meV, which is four spacings of the lower half of the modes. The modes have Bose–Einstein statistics, and the structure is frozen at every temperature. Anharmonicity, the long free paths of sound waves, any electrons' heat and a film's interfaces are left out.", "known_error": "It usually reads low, and it failed its check on films. For about 55 bulk oxide glasses at room temperature, it gave a median 0.8 of the measured value, and 0.65 to 1.1 for eight in ten. About a quarter of those were measured as diffusivities, which we multiplied by our own heat capacities. For 19 oxide and nitride films the median was 0.8 too, but that range was 0.5 to 1.6, and it predicted the changes between one laboratory's films no better than assuming none. In–Zn and In–Ga–Zn oxides read 0.45 to 0.75, and no oxide of Hf or Zr could be checked. Other temperatures are nearly unchecked, and the cold values can be much lower still, as Si₃N₄'s was at 100 K.", "cautions": ["Some of these results are doubtful; see the notes after them."], "at_300_k_w_per_m_k": 0.337, "along_x_y_and_z_at_300_k_w_per_m_k": [0.354, 0.354, 0.303], "by_temperature_w_per_m_k": {"100 K": 0.213, "150 K": 0.262, "200 K": 0.297, "250 K": 0.321, "300 K": 0.337, "400 K": 0.356, "500 K": 0.366, "600 K": 0.372}, "notes_on_the_results": {"cautions": ["In this cell, some interpolated modes away from Γ are imaginary, and are left out."]}}, "dielectric_response": {"method": "Perturbation theory in r²SCAN+rVV10 by our DFT code, on a shifted 2×2×2 mesh, with the ions' part from the harmonic modes at Γ. One soft mode can dominate that part in a cell.", "known_error": "These weren't themselves checked against measurements. In 356 oxide cells both constants were a median 2% above those of a method in VASP, whose static constant erred by about 25% against measured oxides. That one was 1.6 to 1.8 times too high for five of nine films with much La or Zr, and only 0.4 to 0.6 of the four highest measured constants, those of Nb₂O₅, SrTa₂O₆, LaLuO₃ and a bismuth borate.", "electronic_dielectric_constant": 4.66, "static_dielectric_constant": 22.6, "mean_born_charges_e": {"Ba": 2.78, "Bi": 3.43, "O": -2.44, "Pb": 2.52}}, "notes_on_the_results": {"remarks": ["One melt gave no relaxation. The relaxation stalled."]}, "run_times": ["r²SCAN+rVV10 relaxation, perturbation theory with a field and Allen–Feldman sums in our DFT code (102 atoms): 2,454 s on 16 vCPUs (AMD EPYC)."]}